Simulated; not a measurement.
{"material": "amorphous Ge₃₄Sb₃₁Te₃₅", "nominal_atomic_percent": {"Ge": 34.0, "Sb": 31.0, "Te": 35.0}, "how_its_cells_were_made": "A learned potential (a NEP) cooled 6 melts of about 100 atoms (starting temperature 1200 K) at 0.7 K/ps, under 0.3 GPa, and another, PET-MAD, annealed them. VASP, in r²SCAN+rVV10 without spin, then relaxed each glass's atoms and volume at 0 K. The melts were cooled under a load, which was chosen to bring six trial glasses near their measured densities. So fast a quench leaves more disorder than a real glass has, and the composition may really crystallise or unmix.", "cells": 6, "density": {"method": "The volume that VASP's r²SCAN+rVV10 gave after the learned potential's quench.", "known_error": "It was about 4% under the measured density in 32 chalcogenide glasses and films.", "g_per_cm3": 5.68}, "thermal_conductivity": {"method": "Calculated by the harmonic theory of Allen and Feldman, in r²SCAN+rVV10 without spin, by our plane-wave PAW DFT code. That relaxed each cell's atoms again at its volume, to 0.003 eV/Å, and found its force constants by perturbation theory, at 300 eV and Γ. They were interpolated to 4×4×4 wavevectors. The long-ranged forces of the Born charges are left out in every cell, where the filled and empty levels at that k-point, which may be a defect's, lie within 0.5 eV, and the levels there are smeared by 0.05 eV. A mode's diffusivity sums its couplings to the others by the heat flux, and we gave that sum's delta function a Gaussian's standard deviation of 0.31 to 0.33 meV, which is four spacings of the lower half of the modes. The modes have Bose–Einstein statistics, and the structure is frozen at every temperature. Anharmonicity, the long free paths of sound waves, any electrons' heat and a film's interfaces are left out.", "known_error": "It usually reads low, and it failed its check on changes. For about 35 chalcogenide glasses and films at room temperature, it gave a median of about 0.75 of the measured value, and 0.6 to 1.15 for eight in ten. Most bulk selenides read about 0.7, as did Ge₂Sb₂Te₅, the best-measured film, while one laboratory's films and two Te-rich glasses mostly read high. It followed the changes among bulk Ge–Ga–Se glasses, but among like tellurides it did worse than assuming none. Other temperatures are unchecked, and many such glasses soften or crystallise below 600 K.", "numerical_tests": "In tests on about ten chalcogenide cells, another k-point moved the value at 300 K by up to 4%, and the recommended 500 eV by about 1% at most. Leaving out the Born charges' forces lowered it by 2 to 6%. VASP's force constants, with our own sum, gave 7% more in one cell. Twice the atoms moved GeSe₂'s by −1 ± 3%.", "at_300_k_w_per_m_k": 0.159, "its_standard_error_over_the_cells": 0.004, "by_cell_at_300_k_w_per_m_k": {"1": 0.172, "2": 0.145, "3": 0.17, "4": 0.16, "5": 0.153, "6": 0.152}, "thermal_diffusivity_at_300_k_mm2_per_s": 0.124, "by_temperature_w_per_m_k": {"100 K": 0.148, "150 K": 0.154, "200 K": 0.157, "250 K": 0.158, "300 K": 0.159, "400 K": 0.159, "500 K": 0.16, "600 K": 0.16}}, "minimum_thermal_conductivity": {"method": "Cahill and Pohl's formula, for comparison, with the speeds of sound from Voigt's averages of VASP's r²SCAN+rVV10 elastic constants. For those a learned potential proposed how the ions follow a strain.", "known_error": "It reads high. For about 35 chalcogenides, the value at 300 K was a median 1.3 times the measured one, and 1.1 to 2.1 for eight in ten. Such cells' Young's moduli average about 14% under the measured ones, so the speeds are probably a little low.", "longitudinal_and_transverse_speeds_km_per_s": [2.61, 1.46], "at_300_k_w_per_m_k": 0.3, "at_high_temperature_w_per_m_k": 0.31}, "thermodynamics": {"method": "Our harmonic sums over the same r²SCAN+rVV10 modes of our DFT code, at constant volume.", "known_error": "They weren't checked against measurements. They leave out anharmonicity, expansion, the glass transition and the configurational entropy.", "heat_capacity_j_per_g_k": {"100 K": 0.181, "150 K": 0.206, "200 K": 0.217, "250 K": 0.222, "300 K": 0.225, "400 K": 0.229, "500 K": 0.23, "600 K": 0.231}, "vibrational_entropy_at_300_k_j_per_k_and_mole_of_atoms": 45.3, "zero_point_energy_mev_per_atom": 21.4}, "vibrations": {"method": "Our sums over the same harmonic r²SCAN+rVV10 modes and Allen–Feldman diffusivities of our DFT code, with the cells pooled. A participation ratio is 1 where all atoms share a mode's energy equally.", "known_error": "They weren't checked against measurements. In four cells of various glasses, VASP's wavenumbers agreed within about 5 cm⁻¹ (root mean square). So small a cell describes the lowest band poorly, and overstates a localised mode's participation ratio.", "columns": ["per cent of the modes", "their mean diffusivity in mm²/s", "per cent of the conductivity at 300 K", "their mean participation ratio at Γ"], "by_wavenumber_per_cm": {"0 to 20": [2.1, 0.579, 10.1, 0.35], "20 to 40": [9.7, 0.303, 24.5, 0.42], "40 to 60": [14.8, 0.219, 27.0, 0.48], "60 to 80": [15.1, 0.16, 20.1, 0.47], "80 to 100": [8.5, 0.099, 6.9, 0.35], "100 to 120": [5.6, 0.059, 2.8, 0.22], "120 to 140": [7.2, 0.047, 2.7, 0.21], "140 to 160": [9.5, 0.039, 3.0, 0.2], "160 to 180": [7.3, 0.023, 1.4, 0.15], "180 to 200": [5.7, 0.015, 0.7, 0.09], "200 to 220": [6.1, 0.014, 0.6, 0.08], "220 to 240": [4.0, 0.008, 0.2, 0.07], "240 to 260": [2.6, 0.005, 0.1, 0.05], "260 to 280": [1.4, 0.002, 0.0, 0.04], "280 to 300": [0.2, 0.0, 0.0, 0.03]}}, "run_times": ["r²SCAN+rVV10 relaxation, perturbation theory and Allen–Feldman sums in our DFT code, 6 runs (97 to 103 atoms): 901 to 3,248 s each on 16 vCPUs (AMD EPYC)."]}